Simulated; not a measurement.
{"formula": "ScNbCu", "space_group": "P4/nmm", "property": "electric field gradients and quadrupole couplings", "method": {"name": "r²SCAN", "program": "dft", "known_error": "In our tests on 74 crystals, 83 quadrupole couplings of various elements lay typically 10% from the measured ones, and within 25% four times in five, though small ones can be far off."}, "notes": ["The gradients are for atoms at rest. Vzz is the tensor's principal value of largest size. A coupling is the size of eQVzz/h, for the isotope's tabulated quadrupole moment Q (Stone, IAEA, INDC(NDS)-0833, 2021)."], "caution": "Some of these results are doubtful; see the notes after them.", "values": {"sites": {"Sc": {"Vzz_1e21_V_per_m2": -0.64, "asymmetry": 0.0, "isotope": "45Sc", "quadrupole_coupling_size_MHz": 3.4, "highest_NQR_line_MHz": 0.729}, "Nb": {"Vzz_1e21_V_per_m2": 6.26, "asymmetry": 0.0, "isotope": "93Nb", "quadrupole_coupling_size_MHz": 48.5, "highest_NQR_line_MHz": 8.08}, "Cu": {"Vzz_1e21_V_per_m2": -0.57, "asymmetry": 0.0, "Vzz_axis": "along c (towards a neighbouring Sc)", "isotope": "63Cu", "quadrupole_coupling_size_MHz": 3.04, "highest_NQR_line_MHz": 1.52}}}, "structure": {"origin_choice": 2, "cell": {"a": 3.374, "c": 9.194}, "sites": [["Sc", "2c", 0.25, 0.25, 0.2232], ["Nb", "2c", 0.25, 0.25, 0.5703], ["Cu", "2c", 0.25, 0.25, 0.9307]], "relaxed_in": "r²SCAN", "starting_structure": "a calculated one from the Alexandria database"}, "ground_state": {"method": "r²SCAN", "program": "dft", "energy_above_hull_meV_per_atom": 118, "magnetic_order": "none"}, "notes_on_the_results": {"notes": ["At Cu, a coarser mesh of k-points changes the gradient by 11%.", "By Löwdin's projections, Cu's d orbitals hold 9.73 electrons, and dxy + dx²−y² − (dxz + dyz)/2 − dz² is +0.02, with z along the axis of Vzz. These counts move charge from anions to cations, so they compare only between sites with like neighbours, and to about 0.03 electron. A positive imbalance makes Vzz more positive, but uneven p orbitals, which aren't counted, often outweigh it.", "At Sc and Nb, a coarser mesh of k-points may change the gradient by up to a quarter, or by 0.04 × 10²¹ V/m² where it is small."]}, "run_times": {"this_property": ["r²SCAN single point with electric field gradients (6 atoms, 3,888 k-points): 10 s on 16 vCPUs (Intel Xeon).", "r²SCAN single point with electric field gradients (6 atoms, 1,690 k-points): 13 s on 4 vCPUs (AMD EPYC).", "r²SCAN single point (6 atoms, 864 k-points): 11 s on 4 vCPUs (AMD EPYC).", "Together these used 4.3 vCPU-minutes."]}}